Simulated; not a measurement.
{"formula": "PdNF", "space_group": "P-1", "property": "band gap", "method": {"name": "HSE06, without phonons or spin–orbit coupling, but for the values that name the coupling", "program": "dft", "known_error": "We have no test on such crystals, and in our tests on nine compounds of Pd, Pt or Ir without moments, none an oxide, fluoride or chloride, HSE06 missed the measured gap by 0.3 eV on average, either way."}, "notes": ["The change that spin–orbit coupling makes to the gap is from HSE06 made self-consistent with it.", "Coordinates of k are in the reciprocal axes of the conventional cell."], "values": {"band_gap_eV": 0.57, "gap_type": "indirect", "valence_top_at": "zone-boundary point k = (0.5, 0, 0)", "conduction_bottom_at": "zone-boundary point k = (0, 0, 0.5)", "least_direct_gap_eV": 0.82, "least_direct_gap_at": "zone-boundary point k = (0.5, 0.5, 0)", "band_gap_with_spin_orbit_eV": 0.58, "least_direct_gap_with_spin_orbit_eV": 0.84}, "structure": {"cell": {"a": 3.085, "b": 5.086, "c": 5.495, "alpha": 83.25, "beta": 75.62, "gamma": 78.21}, "sites": [["Pd", "2i", 0.2125, 0.2888, 0.099], ["N", "2i", 0.0389, 0.4538, 0.4086], ["F", "2i", 0.419, 0.1053, 0.7792]], "relaxed_in": "r²SCAN+rVV10", "starting_structure": "a calculated one from the Alexandria database"}, "ground_state": {"method": "r²SCAN+rVV10", "program": "dft", "energy_above_hull_meV_per_atom": 111, "band_gap_eV": 0.0, "magnetic_order": "none"}, "notes_on_the_results": {"notes": ["The structure was relaxed as a metal's, since r²SCAN+rVV10 leaves it no gap."]}, "run_times": {"this_property": ["HSE06 single point with band energies, 4 runs (6 atoms): from 15 s (216 k-points, bands at 15 k-points) to 20 s (225 k-points, bands at 16 k-points) on 16 vCPUs (AMD EPYC), summing to 68 s.", "HSE06 single point, 2 runs (6 atoms): 15 s (216 k-points) and 16 s (225 k-points) on 16 vCPUs (AMD EPYC).", "r²SCAN+SOC single point with band energies (6 atoms, 360 k-points, with a search for the band edges over many further k-points): 12 s on 16 vCPUs (AMD EPYC).", "HSE06+SOC single point with band energies, 2 runs (6 atoms, 216 k-points): 1.7 min (bands at 7 k-points) and 1.9 min (bands at 3 k-points) on 16 vCPUs (AMD EPYC).", "r²SCAN single point (6 atoms, 120 k-points): 7 s on 4 vCPUs (AMD EPYC).", "r²SCAN single point (6 atoms, 1,120 k-points): 12 s on 16 vCPUs (AMD EPYC).", "r²SCAN single point with band energies, 4 runs (6 atoms, 624 k-points): from 8 s (bands at 67 k-points) to 17 s (bands at 2,658 k-points) on 16 vCPUs (AMD EPYC), summing to 57 s.", "Together these used 1.8 vCPU-hours."]}}